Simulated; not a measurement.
{"formula": "BeCdSn2As4", "space_group": "I-42m", "property": "band gap under pressure", "method": {"name": "r²SCAN+rVV10, from cells of slightly less and more volume with the shape and atoms relaxed, at 0 K", "program": "dft", "known_error": "In our tests of r²SCAN on nine mostly stiff crystals without moments, the gap's dE/d ln V was on average 1.0 eV from the measured one and its dE/dP 7 meV per GPa, though a soft crystal's error per GPa can be many times that."}, "notes": ["The slopes leave out spin–orbit coupling, which can change them.", "The remaining notes are on the crystal's structure and ground state.", "With spin–orbit coupling a gap in r²SCAN+rVV10 is usually too narrow, so it needn't be nearer the real one than the gap without."], "caution": "The crystal's structure or ground state is in some doubt; see the notes after the results.", "structure": {"cell": {"a": 5.879, "c": 11.437}, "sites": [["Be", "2a", 0, 0, 0], ["Cd", "2b", 0, 0, 0.5], ["Sn", "4d", 0, 0.5, 0.25], ["As", "8i", 0.2242, 0.2242, 0.1113]], "relaxed_in": "r²SCAN+rVV10", "starting_structure": "a calculated one from the Alexandria database"}, "values": {"gap_slope_with_pressure_meV_per_GPa": null, "gap_slope_with_log_volume_eV": null, "least_direct_gap_slope_with_log_volume_eV": -3.85, "hydrostatic_bulk_modulus_GPa": 64.5}, "ground_state": {"method": "r²SCAN+rVV10", "program": "dft", "energy_above_hull_meV_per_atom": 10, "band_gap_eV": 0.33, "band_gap_with_spin_orbit_eV": 0.23, "magnetic_order": "none"}, "notes_on_the_results": {"notes": ["With 1% less and more volume (steps of 0.01 in ln V), and the shape and atoms relaxed, the pressure changes by +0.66 and −0.63 GPa, which is a bulk modulus of 64.5 GPa. Each 1% of volume changes a by 0.32% and c by 0.36%.", "The r²SCAN+rVV10 gap changes by +23 meV when squeezed and by −38 meV when stretched. Those make no single slope, as the bottom of the conduction bands moves to another k-point when stretched. The squeezed side alone gives a dE/d ln V of −2.30 eV and the stretched side −3.78, and neither counts as a result.", "The least direct gap changes by +38 meV when squeezed and by −39 meV when stretched, so its dE/d ln V is −3.85 eV and its dE/dP is 59.7 meV per GPa.", "The remaining notes are on the crystal's structure and ground state.", "In r²SCAN+rVV10, a gap as narrow as this crystal's is often half the real one, or less."]}, "run_times": {"this_property": ["r²SCAN+rVV10 relaxation in a fixed cell, 5 runs (8 atoms, 200 k-points): from 8 s (1 step) to 11 s (3 steps) on 16 vCPUs (AMD EPYC), summing to 48 s.", "r²SCAN+rVV10 single point with band energies, 3 runs (8 atoms, 147 k-points, bands at 37 k-points): 13 to 14 s each on 4 vCPUs (AMD EPYC), summing to 40 s.", "Together these used 15 vCPU-minutes."]}}